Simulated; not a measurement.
{"series": "ZrO2 with n Zn on cation sites and n anion vacancies, in a cell of 32 formula units, stress-free", "what_changes": "the number n", "about": "These values are gathered from the members' own records, and the series may have further members that aren't given here. A pair of members is compared in the methods that have both. The methods disagree on it if two put it in opposite orders, each by more than any stated margin, and it's otherwise too close to tell if one is within that margin. Signs are counted likewise. A percentage is null where the mean size is within the margin. Agreement between methods doesn't show that they're right.", "quantities": [{"quantity": "the monoclinic (P2₁/c) phase's energy over the polar phase's, in meV per formula unit", "methods_and_checks": ["DFT, from structures that the learned potential PET-MAD proposed. Each semilocal functional has its own relaxations, and any other method is a single point on those of r²SCAN+rVV10. The nearest checks against measurements follow, for r²SCAN+rVV10. The tetragonal phase's energy over the monoclinic's at 0 K, against the heats of that change in hot HfO2 and ZrO2: 28% too high on 2 values (mark 30%); the change is 98% off. This missed our marks. Whether the dopants with which one lab found a high remanent polarisation (Y, La, Sr, Ba, Nd, Sm and Er) favour polar over monoclinic HfO2, at 6.25%, more than those with a low one (Al, Ga, In, Mg, Co and Ni): 42 of 42 pairs go the right way. This met our marks. The order within either group wasn't tested. Which way HfO2's phases move with more Y, Sr, Ba, Mg or Ce, against experiment: 5 of 6 go the right way. This met our marks. The wrong one is Mg's."], "members": [{"member": "n = 0 (Zr32O64)", "r²SCAN+rVV10": -34.2, "r²SCAN": -50.4, "PBEsol": -52.7, "LDA": -39.5, "HSE06": -62.7, "RPA@r²SCAN": -39.3}, {"member": "n = 1 (Zr31ZnO63)", "r²SCAN+rVV10": -34.7, "r²SCAN": -50.1, "PBEsol": -51.9, "LDA": -39.1, "HSE06": -62.8}, {"member": "n = 2 (Zr30Zn2O62)", "r²SCAN": -51.6, "PBEsol": -52.1, "LDA": -39.4, "HSE06": -63.8}, {"member": "n = 3 (Zr29Zn3O61)", "r²SCAN": -45.1, "PBEsol": -44.6, "LDA": -32.8, "HSE06": -59.1}]}, {"quantity": "the tetragonal (P4₂/nmc) phase's energy over the polar phase's, in meV per formula unit", "methods_and_checks": ["DFT, from structures that the learned potential PET-MAD proposed. Each semilocal functional has its own relaxations, and any other method is a single point on those of r²SCAN+rVV10. The nearest checks against measurements follow, for r²SCAN+rVV10. The tetragonal phase's energy over the monoclinic's at 0 K, against the heats of that change in hot HfO2 and ZrO2: 28% too high on 2 values (mark 30%); the change is 98% off. This missed our marks. Whether the dopants with which one lab found a high remanent polarisation (Y, La, Sr, Ba, Nd, Sm and Er) favour polar over monoclinic HfO2, at 6.25%, more than those with a low one (Al, Ga, In, Mg, Co and Ni): 42 of 42 pairs go the right way. This met our marks. The order within either group wasn't tested. Which way HfO2's phases move with more Y, Sr, Ba, Mg or Ce, against experiment: 5 of 6 go the right way. This met our marks. The wrong one is Mg's."], "members": [{"member": "n = 0 (Zr32O64)", "r²SCAN+rVV10": 26.8, "r²SCAN": 30.4, "PBEsol": 26.0, "LDA": 10.1, "RPA@r²SCAN": 24.3}, {"member": "n = 1 (Zr31ZnO63)", "r²SCAN+rVV10": 12.3, "r²SCAN": 16.6, "PBEsol": 12.0, "LDA": -4.8, "HSE06": 17.8}, {"member": "n = 2 (Zr30Zn2O62)", "r²SCAN": -11.9, "PBEsol": -15.9, "LDA": -32.1, "HSE06": -10.5}, {"member": "n = 3 (Zr29Zn3O61)", "note": "Its own record lists a doubt. The cell that is listed as tetragonal is so only on average. It has distorted with the cell's own period, and only 50% of the Hf and Zr that could have eight bonds keep them. An undistorted tetragonal phase would lie higher.", "r²SCAN": -49.0, "PBEsol": -50.3, "LDA": -62.3, "HSE06": -50.1}]}, {"quantity": "the polar phase's gap, in eV", "methods_and_checks": ["DFT, from structures that the learned potential PET-MAD proposed. Each semilocal functional has its own relaxations, and any other method is a single point on those of r²SCAN+rVV10. The gap counts a defect's level. The nearest checks against measurements follow. The HSE06 gap, against a film of Hf0.5Zr0.5O2: 6% too high on 1 value (mark 10%). This met our marks."], "members": [{"member": "n = 0 (Zr32O64)", "r²SCAN+rVV10": 4.4, "r²SCAN": 4.4, "PBEsol": 3.87, "LDA": 3.9, "HSE06": 5.52, "G₀W₀@r²SCAN": 5.76}, {"member": "n = 1 (Zr31ZnO63)", "r²SCAN+rVV10": 3.86, "r²SCAN": 3.93, "PBEsol": 3.47, "LDA": 3.44, "HSE06": 5.04}, {"member": "n = 2 (Zr30Zn2O62)", "r²SCAN+rVV10": 3.95, "r²SCAN": 4.03, "PBEsol": 3.55, "LDA": 3.52, "HSE06": 5.13}, {"member": "n = 3 (Zr29Zn3O61)", "r²SCAN+rVV10": 3.92, "r²SCAN": 3.96, "PBEsol": 3.5, "LDA": 3.48, "HSE06": 5.1}], "agreement": {"margin": 0.03, "all methods": {"on_each_member's_sign": {"agree": 4, "disagree": 0}, "on_each_pair's_order": {"agree": 4, "disagree": 0, "too_close_to_tell": 2}}, "r²SCAN against r²SCAN+rVV10": {"on_each_member's_sign": {"agree": 4, "disagree": 0}, "on_each_pair's_order": {"agree": 4, "disagree": 0, "too_close_to_tell": 2}, "mean_difference": 0.0475, "mean_absolute_difference_as_percent_of_the_mean_size": 1.2, "mean_absolute_difference_in_changes_between_members_as_percent_of_their_mean_size": 16.4}, "PBEsol against r²SCAN+rVV10": {"on_each_member's_sign": {"agree": 4, "disagree": 0}, "on_each_pair's_order": {"agree": 4, "disagree": 0, "too_close_to_tell": 2}, "mean_difference": -0.435, "mean_absolute_difference_as_percent_of_the_mean_size": 10.8, "mean_absolute_difference_in_changes_between_members_as_percent_of_their_mean_size": 26.7}, "LDA against r²SCAN+rVV10": {"on_each_member's_sign": {"agree": 4, "disagree": 0}, "on_each_pair's_order": {"agree": 5, "disagree": 0, "too_close_to_tell": 1}, "mean_difference": -0.448, "mean_absolute_difference_as_percent_of_the_mean_size": 11.1, "mean_absolute_difference_in_changes_between_members_as_percent_of_their_mean_size": 15.2}, "HSE06 against r²SCAN+rVV10": {"on_each_member's_sign": {"agree": 4, "disagree": 0}, "on_each_pair's_order": {"agree": 5, "disagree": 0, "too_close_to_tell": 1}, "mean_difference": 1.16, "mean_absolute_difference_as_percent_of_the_mean_size": 28.9, "mean_absolute_difference_in_changes_between_members_as_percent_of_their_mean_size": 10.9}}}, {"quantity": "the barrier to uniform reversal by the tetragonal structure, in meV per formula unit", "methods_and_checks": ["DFT, from structures that the learned potential PET-MAD proposed. Each semilocal functional has its own relaxations, and any other method is a single point on those of r²SCAN+rVV10. A barrier is its top over the starting state, so it leaves out the larger climb from any lower structure on the way. Barriers have no measured values. The nearest checks against measurements follow, for r²SCAN+rVV10. The steepest slope of a uniform reversal's energy against its polarisation, on the route where it's least, against the coercive fields along c of (111) HfO2 films with Ce, Y or Zr: 7.7 times as large on 5 values (mark 50%). This missed our marks. Films switch by nuclei and moving walls."], "members": [{"member": "n = 0 (Zr32O64)", "r²SCAN+rVV10": 42.2, "r²SCAN": 40.8, "PBEsol": 41.5, "LDA": 39.0, "HSE06": 41.1, "RPA@r²SCAN": 45.6}, {"member": "n = 1 (Zr31ZnO63)", "r²SCAN+rVV10": 29.0, "r²SCAN": 28.7, "PBEsol": 28.5, "LDA": 25.1, "HSE06": 28.5}, {"member": "n = 2 (Zr30Zn2O62)", "r²SCAN+rVV10": 12.0, "r²SCAN": 14.4, "PBEsol": 14.0, "LDA": 7.9, "HSE06": 14.8}, {"member": "n = 3 (Zr29Zn3O61)", "note": "No value, as the reversed state relaxed to a structure nearer to the tetragonal phase."}], "agreement": {"margin": 2.0, "all methods": {"on_each_member's_sign": {"agree": 3, "disagree": 0}, "on_each_pair's_order": {"agree": 3, "disagree": 0}}, "r²SCAN against r²SCAN+rVV10": {"on_each_member's_sign": {"agree": 3, "disagree": 0}, "on_each_pair's_order": {"agree": 3, "disagree": 0}, "mean_difference": 0.233, "mean_absolute_difference_as_percent_of_the_mean_size": 4.9, "mean_absolute_difference_in_changes_between_members_as_percent_of_their_mean_size": 12.6}, "PBEsol against r²SCAN+rVV10": {"on_each_member's_sign": {"agree": 3, "disagree": 0}, "on_each_pair's_order": {"agree": 3, "disagree": 0}, "mean_difference": 0.267, "mean_absolute_difference_as_percent_of_the_mean_size": 3.8, "mean_absolute_difference_in_changes_between_members_as_percent_of_their_mean_size": 8.9}, "LDA against r²SCAN+rVV10": {"on_each_member's_sign": {"agree": 3, "disagree": 0}, "on_each_pair's_order": {"agree": 3, "disagree": 0}, "mean_difference": -3.73, "mean_absolute_difference_as_percent_of_the_mean_size": 13.5, "mean_absolute_difference_in_changes_between_members_as_percent_of_their_mean_size": 3.0}, "HSE06 against r²SCAN+rVV10": {"on_each_member's_sign": {"agree": 3, "disagree": 0}, "on_each_pair's_order": {"agree": 3, "disagree": 0}, "mean_difference": 0.4, "mean_absolute_difference_as_percent_of_the_mean_size": 5.3, "mean_absolute_difference_in_changes_between_members_as_percent_of_their_mean_size": 12.9}}}, {"quantity": "the barrier to uniform reversal across the cation planes, in meV per formula unit", "methods_and_checks": ["DFT, from structures that the learned potential PET-MAD proposed. Each semilocal functional has its own relaxations, and any other method is a single point on those of r²SCAN+rVV10. A barrier is its top over the starting state, so it leaves out the larger climb from any lower structure on the way. Barriers have no measured values. The nearest checks against measurements follow, for r²SCAN+rVV10. The steepest slope of a uniform reversal's energy against its polarisation, on the route where it's least, against the coercive fields along c of (111) HfO2 films with Ce, Y or Zr: 7.7 times as large on 5 values (mark 50%). This missed our marks. Films switch by nuclei and moving walls."], "members": [{"member": "n = 0 (Zr32O64)", "r²SCAN+rVV10": 129.1, "r²SCAN": 142.4, "PBEsol": 134.8, "LDA": 130.7, "HSE06": 163.8, "RPA@r²SCAN": 144.0}, {"member": "n = 1 (Zr31ZnO63)", "r²SCAN+rVV10": 122.6, "r²SCAN": 134.1, "PBEsol": 126.9, "LDA": 123.9, "HSE06": 153.9}, {"member": "n = 2 (Zr30Zn2O62)", "note": "Its own record lists a doubt. On the route across the cation planes, in r²SCAN+rVV10, r²SCAN, PBEsol and LDA, an atom ends on another site than its own, as when it fills a vacancy. That hop is part of the route's energies and of the charge that it moves.", "r²SCAN+rVV10": 131.7, "r²SCAN": 141.4, "PBEsol": 132.6, "LDA": 131.7, "HSE06": 159.0}, {"member": "n = 3 (Zr29Zn3O61)", "note": "Its own record lists a doubt. In LDA, the reversed state of the route across the cation planes relaxed to a structure nearer to the tetragonal phase.", "r²SCAN+rVV10": 134.4, "r²SCAN": 140.5, "PBEsol": 133.6, "HSE06": 152.3}], "agreement": {"margin": 2.0, "all methods": {"on_each_member's_sign": {"agree": 4, "disagree": 0}, "on_each_pair's_order": {"agree": 2, "disagree": 3, "too_close_to_tell": 1}}, "r²SCAN against r²SCAN+rVV10": {"on_each_member's_sign": {"agree": 4, "disagree": 0}, "on_each_pair's_order": {"agree": 3, "disagree": 0, "too_close_to_tell": 3}, "mean_difference": 10.2, "mean_absolute_difference_as_percent_of_the_mean_size": 7.8, "mean_absolute_difference_in_changes_between_members_as_percent_of_their_mean_size": 61.6}, "PBEsol against r²SCAN+rVV10": {"on_each_member's_sign": {"agree": 4, "disagree": 0}, "on_each_pair's_order": {"agree": 3, "disagree": 1, "too_close_to_tell": 2}, "mean_difference": 2.53, "mean_absolute_difference_as_percent_of_the_mean_size": 2.3, "mean_absolute_difference_in_changes_between_members_as_percent_of_their_mean_size": 60.3}, "HSE06 against r²SCAN+rVV10": {"on_each_member's_sign": {"agree": 4, "disagree": 0}, "on_each_pair's_order": {"agree": 2, "disagree": 3, "too_close_to_tell": 1}, "mean_difference": 27.8, "mean_absolute_difference_as_percent_of_the_mean_size": 21.5, "mean_absolute_difference_in_changes_between_members_as_percent_of_their_mean_size": 143.2}, "LDA against r²SCAN+rVV10": {"on_each_member's_sign": {"agree": 3, "disagree": 0}, "on_each_pair's_order": {"agree": 2, "disagree": 0, "too_close_to_tell": 1}, "mean_difference": 0.967, "mean_absolute_difference_as_percent_of_the_mean_size": 0.8, "mean_absolute_difference_in_changes_between_members_as_percent_of_their_mean_size": 17.6}}}, {"quantity": "the barrier on the lowest free path found, in meV per formula unit", "methods_and_checks": ["DFT, from structures that the learned potential PET-MAD proposed. Each semilocal functional has its own relaxations, and any other method is a single point on those of r²SCAN+rVV10. A barrier is its top over the starting state, so it leaves out the larger climb from any lower structure on the way. On a free path the rows of atoms needn't reverse in step, so its barrier depends on the cell's size. The main method is r²SCAN+rVV10. The other methods have only the saddle that is highest in the main one. Barriers have no measured values. The nearest checks against measurements follow, for r²SCAN+rVV10. The steepest slope of a uniform reversal's energy against its polarisation, on the route where it's least, against the coercive fields along c of (111) HfO2 films with Ce, Y or Zr: 7.7 times as large on 5 values (mark 50%). This missed our marks. Films switch by nuclei and moving walls."], "members": [{"member": "n = 0 (Zr32O64)", "note": "Its rows are in step at its top.", "r²SCAN+rVV10": 42.2, "r²SCAN": 40.8, "PBEsol": 41.6, "LDA": 38.3, "HSE06": 40.9}, {"member": "n = 1 (Zr31ZnO63)", "r²SCAN+rVV10": 24.8, "r²SCAN": 24.9, "PBEsol": 24.2, "LDA": 19.2, "HSE06": 24.9}, {"member": "n = 2 (Zr30Zn2O62)", "r²SCAN+rVV10": 7.8, "r²SCAN": 8.3, "PBEsol": 8.1, "LDA": 4.3, "HSE06": 8.9}, {"member": "n = 3 (Zr29Zn3O61)", "note": "Not every route had a reversed state to search towards. Its own record lists a doubt. In LDA no saddle was found near the free path's top, so it has no value there.", "r²SCAN+rVV10": 49.6, "r²SCAN": 47.8, "PBEsol": 47.2, "HSE06": 46.9}], "agreement": {"margin": 2.0, "all methods": {"on_each_member's_sign": {"agree": 4, "disagree": 0}, "on_each_pair's_order": {"agree": 6, "disagree": 0}}, "r²SCAN against r²SCAN+rVV10": {"on_each_member's_sign": {"agree": 4, "disagree": 0}, "on_each_pair's_order": {"agree": 6, "disagree": 0}, "mean_difference": -0.65, "mean_absolute_difference_as_percent_of_the_mean_size": 3.1, "mean_absolute_difference_in_changes_between_members_as_percent_of_their_mean_size": 5.9}, "PBEsol against r²SCAN+rVV10": {"on_each_member's_sign": {"agree": 4, "disagree": 0}, "on_each_pair's_order": {"agree": 6, "disagree": 0}, "mean_difference": -0.825, "mean_absolute_difference_as_percent_of_the_mean_size": 3.1, "mean_absolute_difference_in_changes_between_members_as_percent_of_their_mean_size": 5.7}, "HSE06 against r²SCAN+rVV10": {"on_each_member's_sign": {"agree": 4, "disagree": 0}, "on_each_pair's_order": {"agree": 6, "disagree": 0}, "mean_difference": -0.7, "mean_absolute_difference_as_percent_of_the_mean_size": 4.2, "mean_absolute_difference_in_changes_between_members_as_percent_of_their_mean_size": 9.0}, "LDA against r²SCAN+rVV10": {"on_each_member's_sign": {"agree": 3, "disagree": 0}, "on_each_pair's_order": {"agree": 3, "disagree": 0}, "mean_difference": -4.33, "mean_absolute_difference_as_percent_of_the_mean_size": 17.4, "mean_absolute_difference_in_changes_between_members_as_percent_of_their_mean_size": 6.1}}}, {"quantity": "the polarisation that reverses by the tetragonal structure, in μC/cm²", "methods_and_checks": ["DFT, from structures that the learned potential PET-MAD proposed. Each semilocal functional has its own relaxations, and any other method is a single point on those of r²SCAN+rVV10. The nearest checks against measurements follow, for r²SCAN+rVV10. The polarisation by the tetragonal route, against spontaneous ones inferred from Y-doped HfO2 films: 12% off on 3 values (mark 20%). This met our marks. That polarisation, against √3 times the remanent one of (111) HfO2 films with Ce, Y or Zr: 2.1 times as large on 5 values (mark 20%); the changes are 46% off; 2 of 2 go the right way. This missed our marks. A remanent value counts only the part of a film that is polar and switches."], "members": [{"member": "n = 0 (Zr32O64)", "r²SCAN+rVV10": 53.7, "r²SCAN": 51.7, "PBEsol": 54.5, "LDA": 56.4}, {"member": "n = 1 (Zr31ZnO63)", "r²SCAN+rVV10": 49.0, "r²SCAN": 47.1, "PBEsol": 49.8, "LDA": 51.5}, {"member": "n = 2 (Zr30Zn2O62)", "r²SCAN+rVV10": 44.4, "r²SCAN": 42.8, "PBEsol": 45.2, "LDA": 46.2}, {"member": "n = 3 (Zr29Zn3O61)", "note": "No value, as the reversed state relaxed to a structure nearer to the tetragonal phase."}], "agreement": {"margin": 0.3, "all methods": {"on_each_member's_sign": {"agree": 3, "disagree": 0}, "on_each_pair's_order": {"agree": 3, "disagree": 0}}, "r²SCAN against r²SCAN+rVV10": {"on_each_member's_sign": {"agree": 3, "disagree": 0}, "on_each_pair's_order": {"agree": 3, "disagree": 0}, "mean_difference": -1.83, "mean_absolute_difference_as_percent_of_the_mean_size": 3.7, "mean_absolute_difference_in_changes_between_members_as_percent_of_their_mean_size": 4.3}, "PBEsol against r²SCAN+rVV10": {"on_each_member's_sign": {"agree": 3, "disagree": 0}, "on_each_pair's_order": {"agree": 3, "disagree": 0}, "mean_difference": 0.8, "mean_absolute_difference_as_percent_of_the_mean_size": 1.6, "mean_absolute_difference_in_changes_between_members_as_percent_of_their_mean_size": 0.0}, "LDA against r²SCAN+rVV10": {"on_each_member's_sign": {"agree": 3, "disagree": 0}, "on_each_pair's_order": {"agree": 3, "disagree": 0}, "mean_difference": 2.33, "mean_absolute_difference_as_percent_of_the_mean_size": 4.8, "mean_absolute_difference_in_changes_between_members_as_percent_of_their_mean_size": 9.7}}}, {"quantity": "the polarisation that reverses across the cation planes, in μC/cm²", "methods_and_checks": ["DFT, from structures that the learned potential PET-MAD proposed. Each semilocal functional has its own relaxations, and any other method is a single point on those of r²SCAN+rVV10. The nearest checks against measurements follow, for r²SCAN+rVV10. The polarisation by the tetragonal route, against spontaneous ones inferred from Y-doped HfO2 films: 12% off on 3 values (mark 20%). This met our marks. That polarisation, against √3 times the remanent one of (111) HfO2 films with Ce, Y or Zr: 2.1 times as large on 5 values (mark 20%); the changes are 46% off; 2 of 2 go the right way. This missed our marks. A remanent value counts only the part of a film that is polar and switches."], "members": [{"member": "n = 0 (Zr32O64)", "r²SCAN+rVV10": 66.5, "r²SCAN": 67.8, "PBEsol": 66.2, "LDA": 66.1}, {"member": "n = 1 (Zr31ZnO63)", "r²SCAN+rVV10": 66.0, "r²SCAN": 67.3, "PBEsol": 65.8, "LDA": 65.9}, {"member": "n = 2 (Zr30Zn2O62)", "note": "Its own record lists a doubt. On the route across the cation planes, in r²SCAN+rVV10, r²SCAN, PBEsol and LDA, an atom ends on another site than its own, as when it fills a vacancy. That hop is part of the route's energies and of the charge that it moves.", "r²SCAN+rVV10": 72.0, "r²SCAN": 73.0, "PBEsol": 71.8, "LDA": 72.7}, {"member": "n = 3 (Zr29Zn3O61)", "note": "Its own record lists a doubt. In LDA, the reversed state of the route across the cation planes relaxed to a structure nearer to the tetragonal phase.", "r²SCAN+rVV10": 69.2, "r²SCAN": 69.3, "PBEsol": 69.1}], "agreement": {"margin": 0.3, "all methods": {"on_each_member's_sign": {"agree": 4, "disagree": 0}, "on_each_pair's_order": {"agree": 5, "disagree": 0, "too_close_to_tell": 1}}, "r²SCAN against r²SCAN+rVV10": {"on_each_member's_sign": {"agree": 4, "disagree": 0}, "on_each_pair's_order": {"agree": 6, "disagree": 0}, "mean_difference": 0.925, "mean_absolute_difference_as_percent_of_the_mean_size": 1.4, "mean_absolute_difference_in_changes_between_members_as_percent_of_their_mean_size": 18.8}, "PBEsol against r²SCAN+rVV10": {"on_each_member's_sign": {"agree": 4, "disagree": 0}, "on_each_pair's_order": {"agree": 6, "disagree": 0}, "mean_difference": -0.2, "mean_absolute_difference_as_percent_of_the_mean_size": 0.3, "mean_absolute_difference_in_changes_between_members_as_percent_of_their_mean_size": 2.9}, "LDA against r²SCAN+rVV10": {"on_each_member's_sign": {"agree": 3, "disagree": 0}, "on_each_pair's_order": {"agree": 2, "disagree": 0, "too_close_to_tell": 1}, "mean_difference": 0.0667, "mean_absolute_difference_as_percent_of_the_mean_size": 0.6, "mean_absolute_difference_in_changes_between_members_as_percent_of_their_mean_size": 18.3}}}]}